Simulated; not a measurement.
{"formula": "ScGaAl2O6", "space_group": "C2/c", "property": "large polarons", "method": {"name": "r²SCAN, by Fröhlich's model and Feynman's solution of it, from the band masses, the Born charges and the vibrations at Γ", "program": "dft", "known_error": "In our tests on six simple semiconductors and halides, the electrons' coupling lay within 20% of the value that follows from measurements in five (listed by Devreese, arXiv:cond-mat/0004497) and was half of it in CuCl (whose measured phonon we took from memory), and holes, edges of d or f bands and compounds of Pb, Bi or Po weren't tested."}, "notes": ["Masses are in electron masses, at the polar phonons' energy from each band edge, and α is the Fröhlich coupling. The model leaves out short-range forces, which can trap a carrier whatever its α.", "Here k is in the reciprocal vectors of the cell that is given.", "The remaining notes are on the crystal's structure and ground state.", "The gap in r²SCAN is typically 20 to 30% too narrow, by our tests."], "caution": "Some of these results are doubtful; see the notes after them.", "structure": {"cell": {"a": 9.406, "b": 8.906, "c": 5.142, "beta": 99.63}, "sites": [["Sc", "4e", 0, 0.0984, 0.25], ["Ga", "4e", 0, 0.7178, 0.25], ["Al", "8f", 0.19, 0.4106, 0.2968], ["O", "8f", 0.1105, 0.2637, 0.0979], ["O", "8f", 0.1184, 0.0947, 0.6336], ["O", "8f", 0.1367, 0.4226, 0.6148]], "relaxed_in": "r²SCAN", "starting_structure": "a calculated one from the Alexandria database"}, "values": {"electron_frohlich_coupling": 1.83, "electron_polaron_binding_meV": 150, "electron_polaron_mass_m_e": 0.67, "hole_frohlich_coupling": 4.66, "hole_polaron_binding_meV": 403, "hole_polaron_mass_m_e": null, "mean_longitudinal_polar_phonon_meV": 80}, "ground_state": {"method": "r²SCAN", "program": "dft", "energy_above_hull_meV_per_atom": 64, "magnetic_order": "none"}, "notes_on_the_results": {"notes": ["ε∞ is 3.45 and ε₀ is 11.2, and 1/ε∞ − 1/ε₀, as a mean over directions, is 0.200. The longitudinal polar modes that screen most lie between 35 and 111 meV. One mean stands for them only roughly.", "Electrons, at Γ: the conductivity mass is 0.47, and α uses ⟨√m⟩² = 0.47. Summed over the polar modes, α is 1.83, and with a mean phonon of 80 meV the length √(ħ/2mω) is 10.0 Å. The polaron is bound by 150 meV, and its mass is 0.67.", "Holes, at the zone-boundary point k = (1, 0, 0): the conductivity mass is 2.4, and α uses ⟨√m⟩² = 3.2. Summed over the polar modes, α is 4.66, and with a mean phonon of 81 meV the length √(ħ/2mω) is 3.9 Å. The polaron is bound by 403 meV, and its mass is 17. With the band's anisotropy, the coupling is taken to add to the polaron's mass as α = 5.99 would in a round band. By direction and band, the masses run from about 1.2 to 12 or more, so one mass stands for them only roughly. The polaron's mass counts as no value, since at so strong a coupling it rises steeply with any error in α, and the carrier may trap itself."]}, "run_times": {"this_property": ["r²SCAN DFPT Γ-point phonons, permittivity and Born charges with their ground state (20 atoms, 48 k-points, further k-points of its own for the field's response): 48 s on 16 vCPUs (Intel Xeon).", "r²SCAN single point with band energies, 2 runs (20 atoms, 48 k-points, bands at 105 k-points): 12 to 18 s each on 16 vCPUs (Intel Xeon).", "r²SCAN single point with band energies, 3 runs (20 atoms, 48 k-points): from 9 s (bands at 1 k-point) to 13 s (bands at 8 k-points) on 4 vCPUs (Intel Xeon), summing to 33 s.", "Together these used 23 vCPU-minutes."]}}